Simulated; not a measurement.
{"material": "amorphous SiO₂/largely crystalline HfO₂ with an oxide layer of Sn, at 3.6×10¹⁴ cations/cm²", "family": "thinner and thicker dipole layers between amorphous silica and largely crystalline hafnia", "design": {"dopant": "Sn", "codopant": null, "share": 50, "cations": 4}, "added_cations_1e14_per_cm2": {"Sn": 3.63}, "method": "Learned potentials made this structure. NEP89 quenched the two films, and PET-MAD relaxed them, and then, with every mass set to 25 u, melted the middle of the stack at 5000 K, held it at 3200 K for 4.5 ps, cooled it to 1400 K in 9 ps and then to 100 K, and relaxed it. r²SCAN at 500 eV (PAW, Γ point, dipole correction) then relaxed it for up to 12 steps, towards 0.12 eV/Å. Atoms tagged 0 stayed where the potentials put them, and those tagged 2 moved as one body. The undoped stacks' and crystalline oxides' values were calculated beforehand in the DFT code, with the same PAW files. A threshold shift is the vacuum step of a blank, which is the same stack with a layer of HfO₂, less this stack's. The blank's layer has as many cations as this one. What HSE06 adds to the blank is taken from a blank with eight. No cell was tested for whether bonds still join the silica to the hafnia.", "check_against_measurements": "At this dose the method failed its check. With La, Al and Y, mean shifts from the blank were 0.165 V off, where predicting no shift gives 0.166, though the three came out in the measured order. From the stack with no layer, which wasn't the check's zero, they were 0.05 V off. The measured values were interpolated or scaled from other doses, and the other elements and quantities are unchecked at this one. No measured shift was compared for Sn.", "limits": "There is no silicon channel, gate metal or fixed charge, and the layer was put at the interface by hand. The potentials have no explicit long-range electrostatics. PET-MAD's energies favour large dipoles more than r²SCAN's do, so it probably exaggerates differences between layers. The slab's free faces can set its gap. The melt's height is fixed by an assumed volume for each oxide, which the added thickness mostly repeats.", "note": "This is one small glass. Its step scatters from glass to glass by 0.6 to 1.2 V, depending on the layer, so only the mean of many is a prediction. A state's shares are as the DFT code divides it among the atoms, and another division would give other shares.", "zero_of_the_shifts": "The blank only adds HfO₂ to HfO₂, which should shift nothing, yet its vacuum step lies 0.21 ± 0.05 V from that of the stack with no layer, for an unknown cause. So the zero of these shifts is unsure by about that much, and those from the blank were mostly more negative than the measured ones. This layer's mean shift is negative from the blank and positive from the stack with no layer, so the calculation doesn't show which way it moves a threshold.", "threshold_shift_of_all_cells_V": {"mean": -0.082, "standard_error": 0.066, "cells": 118, "mean_from_the_stack_with_no_layer": 0.111}, "left_out_of_the_mean_because": "the gap was under 0.2 eV", "r2SCAN": {"vacuum_step_hafnia_less_silica_eV": -1.087, "slab_gap_eV": 0.028, "highest_filled_state_shares": {"O": 0.96, "Si": 0.0, "Hf": 0.04, "Sn": 0.0}, "lowest_empty_state_shares": {"O": 0.88, "Si": 0.0, "Hf": 0.03, "Sn": 0.09}, "threshold_shift_V": -0.779, "largest_force_left_eV_per_angstrom": 0.067, "dopants": {"Sn": {"effective_coordination_number": 4.64, "oxygen_bond_angstrom": 2.053, "share_of_its_oxygens_on_Si": 0.29, "share_of_its_oxygens_on_Hf": 0.82}}, "Si_O_Si_bridges": 45, "oxygens_on_one_Si": 6, "O_O_bonds": 0}, "structure_from_the_learned_potentials": {"cell_angstrom": [10.5, 10.5, 28.0], "elements": "O Si O O Si Si O O O O O Si O Si O Si O O Si O O O O Si Si O Si O Si O Si O O O Si Si O O Si O O O Si O Si O Si Si Si O O O Si Si O O O Si O O O O O O O Si O O O O O O O O O Hf Hf O O O O O O O O Hf O O O O O O O Hf O O O O O O Hf Hf O O O O Hf O Hf Hf O O O Hf Hf O O O O Hf O O O Hf O Hf O O O Hf Hf Hf O Hf O Hf O Hf Hf Hf Hf O O Hf O O O Sn O O Sn O Sn O O Sn", "tags": "100000110010011000101101101111001010101110010001001100001110001000001010212211122222122112221212211112211111122111121221112122222222221111221111111111111111", "positions_angstrom": [[8.325, 9.437, 9.624], [5.124, 1.172, 6.211], [5.323, 3.706, 8.549], [8.865, 1.651, 5.914], [7.66, 2.62, 6.433], [10.136, 1.412, 6.884], [0.858, 3.643, 17.006], [3.896, 0.415, 10.208], [8.237, 4.099, 6.18], [4.528, 6.225, 8.555], [10.31, 9.583, 12.047], [8.641, 9.618, 8.041], [7.549, 8.554, 5.189], [2.955, 1.713, 12.705], [2.935, 3.207, 12.131], [0.167, 6.698, 8.575], [8.772, 8.165, 7.339], [3.753, 8.69, 9.016], [2.906, 9.993, 9.364], [9.89, 0.076, 7.762], [9.666, 3.963, 10.217], [4.448, 1.061, 12.52], [0.75, 8.021, 7.779], [0.127, 8.809, 13.474], [0.631, 0.127, 11.127], [2.434, 0.303, 8.075], [7.179, 8.779, 10.628], [7.759, 7.81, 11.712], [2.236, 3.965, 10.892], [3.415, 4.592, 10.02], [5.025, 7.752, 8.6], [9.002, 6.321, 5.37], [6.027, 1.838, 10.305], [10.246, 2.674, 7.913], [1.066, 0.934, 15.024], [6.013, 2.256, 8.746], [6.892, 0.24, 14.976], [3.163, 4.462, 7.152], [10.462, 2.692, 9.572], [1.164, 5.015, 11.487], [6.227, 9.953, 11.299], [3.552, 1.296, 5.831], [1.809, 5.321, 6.849], [5.292, 8.626, 16.974], [9.44, 5.14, 6.399], [1.423, 5.681, 8.402], [2.34, 0.419, 6.465], [10.094, 5.327, 11.095], [8.935, 7.883, 5.73], [7.305, 10.165, 7.316], [1.533, 9.68, 10.152], [9.142, 5.542, 12.346], [4.047, 4.688, 8.544], [1.264, 8.144, 6.23], [5.156, 1.198, 7.849], [0.493, 4.634, 6.129], [6.19, 7.927, 9.662], [5.2, 0.677, 11.116], [10.21, 1.24, 10.329], [9.471, 5.82, 7.876], [0.996, 1.225, 6.059], [10.416, 8.448, 5.326], [0.706, 10.032, 14.386], [2.024, 6.709, 5.983], [6.22, 2.295, 5.721], [6.49, 9.203, 6.268], [7.465, 2.416, 8.037], [5.609, 8.139, 7.124], [10.221, 6.687, 10.126], [2.268, 9.375, 5.942], [1.536, 2.932, 9.853], [5.518, 10.246, 5.534], [4.557, 5.088, 22.761], [6.331, 7.78, 14.121], [7.041, 10.337, 20.993], [8.516, 3.337, 22.38], [10.33, 7.017, 17.852], [3.115, 9.778, 18.488], [0.996, 6.171, 16.277], [1.791, 3.334, 20.994], [4.559, 8.586, 22.757], [7.038, 3.338, 20.998], [9.764, 3.346, 20.793], [4.559, 1.587, 22.758], [0.794, 5.637, 18.951], [5.926, 5.088, 21.288], [4.517, 10.339, 20.8], [3.645, 9.005, 14.556], [1.81, 0.929, 16.482], [1.792, 6.834, 20.996], [2.117, 1.582, 22.808], [9.811, 1.589, 22.746], [9.751, 0.105, 17.46], [0.678, 5.084, 21.279], [2.441, 1.667, 14.282], [7.371, 8.588, 22.809], [2.116, 5.082, 22.809], [7.11, 5.199, 14.595], [3.198, 2.856, 17.897], [5.538, 1.592, 19.214], [3.69, 2.408, 15.966], [0.681, 8.583, 21.277], [4.513, 6.839, 20.802], [6.308, 5.062, 18.843], [0.33, 8.735, 19.192], [5.73, 3.17, 16.869], [6.84, 1.396, 16.515], [3.646, 6.36, 14.128], [5.556, 9.231, 15.163], [0.682, 1.583, 21.276], [7.372, 1.586, 22.808], [4.841, 0.75, 16.562], [4.844, 3.107, 14.421], [4.976, 10.179, 18.499], [10.203, 2.209, 17.253], [2.117, 8.585, 22.808], [9.366, 8.035, 14.085], [7.04, 6.837, 20.998], [1.794, 10.335, 20.991], [2.193, 4.963, 17.57], [1.732, 0.902, 12.031], [5.699, 5.966, 16.557], [9.81, 5.09, 22.754], [7.339, 4.786, 16.939], [9.812, 8.586, 22.749], [8.517, 6.835, 22.381], [4.512, 3.342, 20.803], [9.764, 6.838, 20.792], [7.37, 5.087, 22.811], [3.262, 3.333, 22.387], [8.518, 10.336, 22.378], [5.929, 1.586, 21.286], [9.767, 10.338, 20.792], [3.264, 10.333, 22.384], [5.769, 8.477, 19.275], [4.845, 3.456, 18.744], [3.772, 5.198, 18.884], [4.962, 6.817, 18.259], [3.263, 6.833, 22.387], [5.93, 8.588, 21.286], [2.234, 7.57, 15.612], [3.256, 6.939, 17.203], [10.274, 1.828, 15.231], [8.733, 9.73, 18.887], [7.149, 0.102, 17.965], [8.936, 5.723, 17.155], [8.274, 2.857, 17.041], [4.976, 5.069, 14.829], [1.01, 8.613, 16.768], [8.548, 7.996, 18.214], [3.466, 7.865, 12.724], [1.411, 7.781, 13.52], [7.945, 6.791, 13.434], [0.68, 1.437, 19.04], [3.344, 4.435, 15.927], [1.273, 10.183, 18.094]]}, "structure_after_r2SCAN": {"cell_angstrom": [10.5, 10.5, 28.0], "elements": "O Si O O Si Si O O O O O Si O Si O Si O O Si O O O O Si Si O Si O Si O Si O O O Si Si O O Si O O O Si O Si O Si Si Si O O O Si Si O O O Si O O O O O O O Si O O O O O O O O O Hf Hf O O O O O O O O Hf O O O O O O O Hf O O O O O O Hf Hf O O O O Hf O Hf Hf O O O Hf Hf O O O O Hf O O O Hf O Hf O O O Hf Hf Hf O Hf O Hf O Hf Hf Hf Hf O O Hf O O O Sn O O Sn O Sn O O Sn", "tags": "100000110010011000101101101111001010101110010001001100001110001000001010212211122222122112221212211112211111122111121221112122222222221111221111111111111111", "positions_angstrom": [[8.338, 9.453, 9.626], [5.124, 1.172, 6.211], [5.323, 3.706, 8.549], [8.865, 1.651, 5.914], [7.66, 2.62, 6.433], [10.136, 1.412, 6.884], [1.196, 4.027, 17.147], [3.95, 0.419, 10.221], [8.237, 4.099, 6.18], [4.528, 6.225, 8.555], [10.435, 9.721, 12.142], [8.641, 9.618, 8.041], [7.549, 8.554, 5.189], [3.087, 1.809, 12.659], [3.038, 3.292, 12.096], [0.167, 6.698, 8.575], [8.772, 8.165, 7.339], [3.753, 8.69, 9.016], [2.943, 10.014, 9.36], [9.89, 0.076, 7.762], [9.698, 3.999, 10.231], [4.571, 1.139, 12.514], [0.75, 8.021, 7.779], [0.367, 9.044, 13.564], [0.722, 0.223, 11.149], [2.434, 0.303, 8.075], [7.205, 8.788, 10.615], [7.835, 7.851, 11.706], [2.263, 4.012, 10.875], [3.43, 4.646, 10.016], [5.025, 7.752, 8.6], [9.002, 6.321, 5.37], [6.088, 1.841, 10.296], [10.246, 2.674, 7.913], [1.352, 1.208, 15.048], [6.013, 2.256, 8.746], [7.283, 0.53, 14.952], [3.163, 4.462, 7.152], [10.485, 2.73, 9.565], [1.203, 5.045, 11.499], [6.268, 9.956, 11.327], [3.552, 1.296, 5.831], [1.809, 5.321, 6.849], [5.681, 8.946, 16.948], [9.44, 5.14, 6.399], [1.423, 5.681, 8.402], [2.34, 0.419, 6.465], [10.144, 5.362, 11.093], [8.935, 7.883, 5.73], [7.305, 10.165, 7.316], [1.595, 9.734, 10.202], [9.248, 5.618, 12.382], [4.047, 4.688, 8.544], [1.264, 8.144, 6.23], [5.156, 1.198, 7.849], [0.493, 4.634, 6.129], [6.185, 7.937, 9.684], [5.27, 0.694, 11.101], [10.263, 1.289, 10.354], [9.471, 5.82, 7.876], [0.996, 1.225, 6.059], [10.416, 8.448, 5.326], [0.849, 10.321, 14.468], [2.024, 6.709, 5.983], [6.22, 2.295, 5.721], [6.49, 9.203, 6.268], [7.465, 2.416, 8.037], [5.609, 8.139, 7.124], [10.245, 6.715, 10.129], [2.268, 9.375, 5.942], [1.565, 2.97, 9.848], [5.518, 10.246, 5.534], [5.101, 5.433, 22.718], [6.647, 7.992, 14.182], [7.586, 10.682, 20.951], [9.06, 3.682, 22.338], [10.745, 7.331, 17.894], [3.577, 10.108, 18.446], [1.392, 6.464, 16.324], [2.336, 3.679, 20.952], [5.103, 8.931, 22.715], [7.583, 3.683, 20.955], [10.308, 3.69, 20.75], [5.104, 1.932, 22.716], [1.278, 5.959, 19.001], [6.471, 5.433, 21.245], [5.061, 10.684, 20.758], [3.999, 9.279, 14.558], [2.152, 1.243, 16.483], [2.336, 7.178, 20.954], [2.661, 1.927, 22.766], [10.356, 1.934, 22.704], [10.199, 0.476, 17.568], [1.222, 5.429, 21.237], [2.715, 1.852, 14.265], [7.915, 8.933, 22.766], [2.66, 5.426, 22.767], [7.482, 5.428, 14.688], [3.623, 3.2, 17.838], [6.042, 1.939, 19.151], [4.057, 2.668, 15.902], [1.225, 8.928, 21.235], [5.057, 7.184, 20.76], [6.749, 5.375, 18.852], [0.822, 9.037, 19.18], [6.126, 3.507, 16.786], [7.237, 1.72, 16.469], [3.98, 6.61, 14.144], [5.947, 9.535, 15.134], [1.226, 1.928, 21.234], [7.916, 1.931, 22.765], [5.238, 1.073, 16.522], [5.132, 3.432, 14.351], [5.441, 10.516, 18.483], [10.581, 2.548, 17.285], [2.661, 8.93, 22.766], [9.675, 8.153, 14.164], [7.585, 7.182, 20.956], [2.338, 10.679, 20.949], [2.65, 5.284, 17.604], [1.841, 0.993, 12.055], [6.061, 6.252, 16.59], [10.354, 5.434, 22.711], [7.764, 5.09, 16.912], [10.356, 8.93, 22.706], [9.062, 7.18, 22.339], [5.056, 3.687, 20.76], [10.308, 7.183, 20.75], [7.914, 5.432, 22.768], [3.806, 3.678, 22.344], [9.062, 10.68, 22.336], [6.473, 1.931, 21.244], [10.312, 10.682, 20.75], [3.808, 10.678, 22.342], [6.29, 8.825, 19.23], [5.301, 3.783, 18.699], [4.217, 5.512, 18.897], [5.384, 7.153, 18.275], [3.808, 7.178, 22.344], [6.474, 8.932, 21.244], [2.617, 7.866, 15.664], [3.658, 7.252, 17.233], [10.636, 2.21, 15.277], [9.108, 10.076, 18.922], [7.584, 0.414, 17.896], [9.345, 6.032, 17.245], [8.658, 3.165, 17.066], [5.366, 5.364, 14.872], [1.4, 8.939, 16.76], [9.01, 8.373, 18.19], [3.736, 8.136, 12.798], [1.737, 8.115, 13.585], [8.227, 6.984, 13.446], [1.197, 1.804, 19.019], [3.681, 4.71, 15.899], [1.726, 10.496, 18.098]]}, "run_times": ["melt and quench of 2 cells with the learned potential PET-MAD, 64 runs (156 atoms): 2,024 to 5,084 s each on 4 vCPUs (AMD EPYC, Intel Xeon).", "r²SCAN relaxation, 128 runs (156 atoms): 91 to 918 s each on 16 vCPUs (AMD EPYC, Intel Xeon).", "HSE06 single point, 4 runs (156 atoms): 401 to 711 s each on 16 vCPUs (AMD EPYC, Intel Xeon)."]}